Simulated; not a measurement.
{"formula": "MgPdIn", "space_group": "I4mm", "property": "optical response and colour of a metal", "method": {"name": "r²SCAN", "program": "dft", "known_error": "In our tests on 21 metals, its reflectance near 633 nm missed the measured one by 4 percentage points in the median, but by 19 to 28 in copper, TiN and AuAl₂, and in an earlier test by 38 in VN."}, "notes": ["The spectrum is that of independent particles, without local fields or spin–orbit coupling. The free electrons' damping isn't calculated, but taken as 0.1 eV. The transitions between bands are smeared by 0.1 eV, and their lifetimes, which would smooth peaks and dips, are left out.", "A reflectance is a flat surface's at normal incidence, and the colour is that of its mirror reflection in daylight. They and ε are means over polarisations. The film is free-standing and has that mean ε, and the sunlight is AM1.5G. The sphere is far smaller than the wavelength, and a value for a range is a mean over photon energy. The dip is the lowest clear local minimum from 390 to 750 nm, and its place is only rough.", "The lowest plasmon is taken as the first energy at which ε₁ rises through zero with an ε₂ under 2, or under 5 if that zero is sharp. The strongest peak of energy loss can lie far higher. Over 8 eV ε₁ often grazes zero, so the plasmon can be many eV wide, and another zero could have counted. Its energy hasn't been tested against measurement."], "values": {"unscreened_plasma_energy_of_free_electrons_eV": 6.32, "least_unscreened_plasma_energy_over_polarisations_eV": 5.19, "polarisation_of_plasmon_and_onset": "across c", "lowest_plasmon_eV": 11.58, "interband_onset_eV": null, "reflectance_percent": {"450 nm": 57, "550 nm": 55, "633 nm": 60, "650 nm": 61}, "permittivity_at_633_nm": {"ε1": -6.1, "ε2": 18}, "dip_in_reflectance": {"wavelength_nm": 740, "reflectance_percent": 57}, "interband_ε2": {"0.5 eV": 9.7, "0.75 eV": 13, "1 eV": 32, "1.25 eV": 27, "1.5 eV": 17, "2 eV": 17, "3 eV": 13, "5 eV": 5.3}, "plasmonic_quality_−ε1/ε2_at_633_nm": 0.33, "colour_CIELAB": {"L*": 79, "a*": 3, "b*": -1, "C*": 3}, "sunlight_absorbed_by_an_opaque_piece_percent": 36, "daylight_through_a_10_nm_film_percent": 25, "width_of_hyperbolic_range_eV": 0.05, "absorption_of_a_small_sphere_in_water_um2_per_um3": {"400 to 700 nm": 17, "700 to 1350 nm": 5.4}, "mean_interband_ε2_from_800_to_2500_nm": 21}, "structure": {"cell": {"a": 3.408, "c": 9.309}, "sites": [["Mg", "2a", 0, 0, 0], ["Pd", "2a", 0, 0, 0.3537], ["In", "2a", 0, 0, 0.6891]], "relaxed_in": "r²SCAN", "starting_structure": "a calculated one from the Alexandria database"}, "ground_state": {"method": "r²SCAN", "program": "dft", "energy_above_hull_meV_per_atom": 16, "magnetic_order": "none"}, "notes_on_the_results": {"notes": ["The free electrons' plasma energy is 6.32 eV (6.8 across c and 5.2 along c). The plasmon is given for light polarised across c, where the crystal conducts best. With the transitions between bands, the lowest plasmon lies at 11.58 eV, where that polarisation's ε₁ rises through zero and ε₂, with the free electrons' part, is 1.0.", "Up to 8 eV, the mean ε₂ of the transitions between bands has a local peak of 38 at 1.1 eV. For light polarised across c, the ε₂ of the transitions between bands is already over 1 at 0.3 eV, the lowest energy that is looked at, so no onset is given. A clear window, in which it stays under 1 just above the plasmon, is looked for only where the plasmon lies under 5 eV.", "At 633 nm, depending on the polarisation, it reflects 62% across c and 56% along c, a contrast of 6 points.", "The absorption of a small sphere of it in water has no strong, clear peak between 0.5 and 5 eV, but rises to 101 μm² per μm³ by 5 eV. The sphere's plasmon needs ε₁ near −3.5 and a small ε₂.", "From 0.85 eV to 0.90 eV the crystal is hyperbolic: ε₁ is negative for one polarisation and positive for another, and in both larger in size than ε₂. The loss matters least at 0.88 eV, where ε is −32 + 27i across c and 19 + 16i along c. Its lower end is set by the positive ε₁, and just beyond it ε is 12 + 13i along c. Its upper end is set by the negative ε₁, and just beyond it ε is −28 + 28i across c."]}, "run_times": {"this_property": ["r²SCAN single point with independent-particle optics (3 atoms, 1,125 k-points, 43 bands, k·p interpolation between the k-points): 30 s on 4 vCPUs (AMD EPYC)."]}}